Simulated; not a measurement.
{"property": "hyperfine couplings of a paramagnetic defect, as ESR and ENDOR would see them", "host": "SiGe, ordered as zinc blende (the real alloy is random)", "formula": "SiGe", "defect": "a vacancy of Ge", "symbol": "v_Ge", "charge": -3, "spin_S": "1/2", "method": "Every coupling is calculated by DFT, and not measured, in the plane-wave PAW program VASP 6.6.1 (a patched build), with the tensors as in Szász, Hornos, Marsman and Gali (Phys. Rev. B 88, 075202). Each is under its method's name: the screened hybrid HSE06; DD-PBE0, an unscreened hybrid with a share of 1/ε∞ = 0.081 of exact exchange (with ε∞ from HSE06 in our DFT code); the meta-GGA r²SCAN; or the GGA PBEsol. With less exact exchange a trapped carrier tends to spread further. The cell has 216 sites, on r²SCAN's lattice from our DFT code, with the Γ point alone, a cutoff of 280 eV and the PAW files Ge_GW and Si_GW. The starting structure and the spin came from an earlier search over sites, shapes and spins, in r²SCAN and HSE06 in our DFT code. HSE06 relaxed it at that spin, aiming at forces under 0.05 eV/Å. Each method was then made self-consistent at that one structure and spin, from HSE06's orbitals. To show the one k-point's error, which is probably smaller in the hybrids, PBEsol was also run on a 2×2×2 Monkhorst–Pack mesh. It leaves out the frozen core's polarisation at Ge and Si. No quadrupole coupling is given for Ge, as the field gradient there depends too much on the PAW file or on spin–orbit coupling. The calculation is scalar-relativistic, with no spin–orbit coupling, and so has no g shift and no orbital term. It has no vibrations either. Nuclear spins, moments and abundances are from EasySpin's table, after Stone (IAEA INDC(NDS)-0658 and 0650).", "lab_check": "For nuclei other than transition-metal guests' own, the method passed its check against 73 measured couplings of 45 centres: HSE06's median error in a coupling's size was 7%, with 65 within 30%. DD-PBE0's was 7%, r²SCAN's 10% and PBEsol's 19%. HSE06's median error in 16 measured quadrupole couplings' sizes was 8%, and 58 of 71 centres had the point group of their source's model. Signs weren't checked, and many of the measured values were read from abstracts or from others' tables. Another 8 measured centres have no finished calculation.", "known_error": "In tests in HSE06 on a few centres, the largest coupling of the atom with the most spin changed by up to 7% in a cell twice as large (5 centres, in SiC, AlN, Si₃N₄ and HfO₂), by up to 3% with a higher cutoff and finer grids (9 centres), and by under 1% when relaxed further (10). In the first two of those tests, weaker couplings changed by up to 11% and 6%. All of those were at the Γ point. For five more centres in smaller cells of InGaZnO₄, In₂O₃ and ZnO, three of them at a mean-value point, the higher cutoff and finer grids changed none by over 4%. In narrower gaps the spin reaches further, and the errors are larger: for Se⁺ in Si, in PBEsol, 512 sites on a mesh changed the nearest Si's coupling by about 20%, and a weaker one by over a factor of two. Each PAW file was tested on a few small radicals or free ions, against all-electron X2C in PySCF in the same functional, with the coupling's operator by our own code. Each isotope below has VASP's error in a for the worst test with s-like spin, and for the worst with pure p or d spin, whose a comes from polarisation alone, where there was such a test. Those errors are percentages of the all-electron HSE06 value, and a positive one lies on the side away from zero. With p or d spin, much of r²SCAN's and PBEsol's difference from HSE06 in a is this error in the core's treatment, so b and the atoms' spins compare the functionals more fairly. The field gradients weren't tested in that way. Quadrupole couplings of B, Zn, Ga, Ge and In may be somewhat off. Searching 61 defects again, with three times the random moves, found a lower state at 7 of their 183 stable charges (4%).", "definitions": "Couplings are for H = S·A·I, with the state's whole spin S, and include the sign of the isotope's magnetic moment. The isotropic part a is the contact term. The axial part b is half of the dipolar principal value of largest size, so an axial tensor has a + 2b along its axis and a − b across it. At g = 2, 28.0 MHz splits a line by 1 mT. Vzz is the electric field gradient's principal value of largest size, and η is |Vxx − Vyy|/|Vzz|. In the methods other than HSE06, b and Vzz are from the principal values whose axes lie nearest to HSE06's. An atom's spin is the net spin, in electrons, of all the space that is nearer to it than to any other atom, so a vacancy's is shared among its neighbours. The parts by angular momentum are those within its PAW sphere, which misses much of a diffuse orbital and can take in some of a neighbour's. Places are in Å from the defect's middle. They and the axes are in the Cartesian frame of the primitive cell below. A small v is a vacancy.", "notes": ["The search met a lower state, at this charge or another, in which the host had rearranged further or another defect had formed. That state wasn't taken as a start.", "The search left doubts about this state, such as whether the rearranged host holds its carrier as much as the defect does, or whether it's the lowest.", "In PBEsol on the mesh a level is partly filled, or a filled one lies above an empty one, so there the state isn't a gapped ground state at this spin."], "structure_in_HSE06": {"in_words": "A 4-fold site of Ge is empty.", "atoms_as_element_x_y_z_spin": ["Si 1.17 -0.96 -0.97 0.18", "Si 1.17 0.98 0.96 0.18", "Si -1.10 1.15 -1.15 0.01", "Si -1.13 -1.16 1.16 0.01"]}, "spin_on_all_atoms_by_element": {"HSE06": {"Ge": 0.38, "Si": 0.62}, "DD-PBE0": {"Ge": 0.39, "Si": 0.61}, "r²SCAN": {"Ge": 0.37, "Si": 0.63}, "PBEsol": {"Ge": 0.4, "Si": 0.6}, "PBEsol on the mesh": {"Ge": 0.39, "Si": 0.61}}, "isotopes": {"²⁹Si": {"I": "1/2", "γ/2π_MHz/T": -8.465, "natural_abundance_percent": 4.6832, "tests_on_radicals": {"with s-like spin": {"all_electron_a_in_HSE06_MHz": -416, "VASP's_error_percent": {"HSE06": 1, "r²SCAN": -5, "PBEsol": 2}}, "with pure p spin": {"all_electron_a_in_HSE06_MHz": -145, "VASP's_error_percent": {"HSE06": 3, "r²SCAN": -15, "PBEsol": 8}}, "VASP's_error_in_b_in_HSE06_percent": -1}}, "⁷³Ge": {"I": "9/2", "γ/2π_MHz/T": -1.49, "Q_barn": -0.19, "natural_abundance_percent": 7.73, "tests_on_radicals": {"with s-like spin": {"all_electron_a_in_HSE06_MHz": -209, "VASP's_error_percent": {"HSE06": 1, "r²SCAN": -2, "PBEsol": 1}}, "with pure p spin": {"all_electron_a_in_HSE06_MHz": -60.2, "VASP's_error_percent": {"HSE06": -3, "r²SCAN": -14, "PBEsol": 0}}, "VASP's_error_in_b_in_HSE06_percent": 1}}}, "about_the_shells": "No symmetry was imposed on the runs. The approximate point group has those of the crystal's operations that keep the nearby atoms within 0.07 Å (0.2 Å in a flexible network, if its bonds match), and the main spins and their couplings within 15%, in HSE06 or on a mesh if one was run. Spins and tensors are averaged over it, since the supercell and its k-point often have less symmetry than the defect. Where they split like nuclei by more than that, the group found is too low. A shell is the nuclei of one element that lie about as far from the defect's middle and whose principal values match within about 5% of the largest, by symmetry or by chance. Its values are their mean, and its place, neighbours and axis are those of one of them. Only the defect's own atoms, those with the most spin and the most strongly coupled are given, and none that lies nearly as close to the defect's image in the next cell. The values are for one frozen structure, whose spin can be gathered on fewer atoms than ESR finds. A real centre that hops or tunnels between like distortions shows their average, and one on another of the host's sites may differ.", "approximate_point_group": "C2v", "shells": [{"nucleus": "²⁹Si", "count": 2, "role": "the one with the most spin in HSE06", "place_Å": "1.17 -0.96 -0.97", "neighbours": "3 Ge at 2.47 to 2.56 Å and 1 Si at 2.73 Å", "spin_on_each_atom": {"HSE06": 0.181, "DD-PBE0": 0.163, "r²SCAN": 0.179, "PBEsol": 0.142, "PBEsol on the mesh": 0.137}, "spin_in_its_sphere_in_HSE06": {"s": 0.058, "p": 0.037, "d": 0.002}, "isotropic_a_MHz": {"HSE06": -539, "DD-PBE0": -474, "r²SCAN": -508, "PBEsol": -420, "PBEsol on the mesh": -372}, "axial_b_MHz": {"HSE06": -12.3, "DD-PBE0": -10.3, "r²SCAN": -12.0, "PBEsol": -8.24, "PBEsol on the mesh": -8.23}, "principal_values_in_HSE06_MHz": [-564, -532, -523], "axis_of_b_in_HSE06": "0.78 -0.45 -0.45"}, {"nucleus": "⁷³Ge", "count": 2, "place_Å": "0.05 2.59 2.59", "from_the_nearest_atom_with_the_most_spin_Å": 2.56, "neighbours": "4 Si at 2.41 to 2.56 Å", "spin_on_each_atom": {"HSE06": 0.079, "DD-PBE0": 0.072, "r²SCAN": 0.074, "PBEsol": 0.065, "PBEsol on the mesh": 0.061}, "spin_in_its_sphere_in_HSE06": {"s": 0.015, "p": 0.031, "d": 0.002}, "isotropic_a_MHz": {"HSE06": -54.5, "DD-PBE0": -49.1, "r²SCAN": -53.1, "PBEsol": -43.7, "PBEsol on the mesh": -40.4}, "axial_b_MHz": {"HSE06": -3.52, "DD-PBE0": -3.14, "r²SCAN": -3.34, "PBEsol": -2.75, "PBEsol on the mesh": -2.5}, "principal_values_in_HSE06_MHz": [-61.5, -51.6, -50.4], "axis_of_b_in_HSE06": "0.59 -0.57 -0.57"}, {"nucleus": "²⁹Si", "count": 2, "place_Å": "1.35 -4.07 -4.07", "from_the_nearest_atom_with_the_most_spin_Å": 4.39, "neighbours": "4 Ge at 2.41 to 2.46 Å", "spin_on_each_atom": {"HSE06": 0.044, "DD-PBE0": 0.042, "r²SCAN": 0.045, "PBEsol": 0.039, "PBEsol on the mesh": 0.038}, "spin_in_its_sphere_in_HSE06": {"s": 0.005, "p": 0.015, "d": 0.001}, "isotropic_a_MHz": {"HSE06": -40.7, "DD-PBE0": -35.8, "r²SCAN": -44.2, "PBEsol": -31.0, "PBEsol on the mesh": -36.8}, "axial_b_MHz": {"HSE06": -5.09, "DD-PBE0": -4.86, "r²SCAN": -5.13, "PBEsol": -4.39, "PBEsol on the mesh": -3.82}, "principal_values_in_HSE06_MHz": [-50.9, -36.2, -35.1], "axis_of_b_in_HSE06": "0.59 -0.57 -0.57"}, {"nucleus": "²⁹Si", "count": 2, "caution": "Some of these results are doubtful; see the notes after them.", "place_Å": "-1.10 1.15 -1.15", "from_the_nearest_atom_with_the_most_spin_Å": 3.1, "neighbours": "3 Ge at 2.44 to 2.46 Å", "spin_on_each_atom": {"HSE06": 0.013, "DD-PBE0": 0.013, "r²SCAN": 0.009, "PBEsol": 0.014, "PBEsol on the mesh": 0.021}, "spin_in_its_sphere_in_HSE06": {"s": -0.003, "p": -0.004, "d": 0.003}, "isotropic_a_MHz": {"HSE06": 26.5, "DD-PBE0": 21.5, "r²SCAN": 27.8, "PBEsol": 15.6, "PBEsol on the mesh": 3.03}, "axial_b_MHz": {"HSE06": 0.23, "DD-PBE0": 0.11, "r²SCAN": 0.14, "PBEsol": 0.02, "PBEsol on the mesh": 0.41}, "principal_values_in_HSE06_MHz": [26.9, 26.3, 26.2], "axis_of_b_in_HSE06": "0.00 0.71 0.71", "notes_on_the_results": {"caution": ["Between the one k-point and the mesh, PBEsol differs by over a third in this shell's largest hyperfine coupling, so every method is rough there."]}}, {"nucleus": "²⁹Si", "count": 4, "place_Å": "4.11 -4.11 -1.36", "from_the_nearest_atom_with_the_most_spin_Å": 4.32, "neighbours": "4 Ge at 2.40 to 2.43 Å", "spin_on_each_atom": {"HSE06": 0.017, "DD-PBE0": 0.017, "r²SCAN": 0.017, "PBEsol": 0.017, "PBEsol on the mesh": 0.016}, "spin_in_its_sphere_in_HSE06": {"s": 0.002, "p": 0.006}, "isotropic_a_MHz": {"HSE06": -14.2, "DD-PBE0": -13.0, "r²SCAN": -15.3, "PBEsol": -12.4, "PBEsol on the mesh": -13.3}, "axial_b_MHz": {"HSE06": -2.19, "DD-PBE0": -2.23, "r²SCAN": -2.23, "PBEsol": -2.16, "PBEsol on the mesh": -1.94}, "principal_values_in_HSE06_MHz": [-18.6, -12.2, -11.9], "axis_of_b_in_HSE06": "-0.51 0.58 0.64"}, {"nucleus": "⁷³Ge", "count": 4, "place_Å": "-2.69 2.68 -0.07", "from_the_nearest_atom_with_the_most_spin_Å": 4.35, "neighbours": "4 Si at 2.41 to 2.46 Å", "spin_on_each_atom": {"HSE06": 0.012, "DD-PBE0": 0.012, "r²SCAN": 0.013, "PBEsol": 0.012, "PBEsol on the mesh": 0.013}, "spin_in_its_sphere_in_HSE06": {"s": 0.002, "p": 0.007}, "isotropic_a_MHz": {"HSE06": -6.36, "DD-PBE0": -5.45, "r²SCAN": -7.08, "PBEsol": -4.77, "PBEsol on the mesh": -5.51}, "axial_b_MHz": {"HSE06": -0.8, "DD-PBE0": -0.81, "r²SCAN": -0.87, "PBEsol": -0.81, "PBEsol on the mesh": -0.77}, "principal_values_in_HSE06_MHz": [-7.95, -5.57, -5.54], "axis_of_b_in_HSE06": "-0.52 0.63 0.57"}, {"nucleus": "⁷³Ge", "count": 2, "place_Å": "0.01 5.50 5.50", "from_the_nearest_atom_with_the_most_spin_Å": 6.51, "neighbours": "4 Si at 2.40 to 2.43 Å", "spin_on_each_atom": {"HSE06": 0.016, "DD-PBE0": 0.016, "r²SCAN": 0.016, "PBEsol": 0.015, "PBEsol on the mesh": 0.015}, "spin_in_its_sphere_in_HSE06": {"s": 0.002, "p": 0.008, "d": 0.001}, "isotropic_a_MHz": {"HSE06": -4.96, "DD-PBE0": -4.13, "r²SCAN": -5.3, "PBEsol": -3.56, "PBEsol on the mesh": -6.67}, "axial_b_MHz": {"HSE06": -0.94, "DD-PBE0": -0.94, "r²SCAN": -0.95, "PBEsol": -0.91, "PBEsol on the mesh": -0.67}, "principal_values_in_HSE06_MHz": [-6.85, -4.09, -3.94], "axis_of_b_in_HSE06": "-0.43 0.64 0.64"}, {"nucleus": "⁷³Ge", "count": 4, "place_Å": "2.70 2.67 0.01", "from_the_nearest_atom_with_the_most_spin_Å": 2.47, "neighbours": "4 Si at 2.40 to 2.47 Å", "spin_on_each_atom": {"HSE06": 0.013, "DD-PBE0": 0.013, "r²SCAN": 0.01, "PBEsol": 0.013, "PBEsol on the mesh": 0.014}, "spin_in_its_sphere_in_HSE06": {"p": 0.002, "d": 0.002}, "isotropic_a_MHz": {"HSE06": -2.29, "DD-PBE0": -3.2, "r²SCAN": -2.67, "PBEsol": -3.63, "PBEsol on the mesh": -3.44}, "axial_b_MHz": {"HSE06": -0.34, "DD-PBE0": -0.36, "r²SCAN": -0.31, "PBEsol": -0.39, "PBEsol on the mesh": -0.42}, "principal_values_in_HSE06_MHz": [-2.98, -2.13, -1.75], "axis_of_b_in_HSE06": "0.48 0.81 -0.35"}], "agreement_between_methods": {"about": "Each is against HSE06. The overlap is 1 − Σ|s − s′|/Σ(|s| + |s′|) over all atoms, and is 1 where their spins are the same. The counts and the mean are over the shells above that have a principal value of 5 MHz or more in HSE06, and the mean is of the changes' sizes, in the principal value whose axis lies nearest to that of HSE06's largest.", "DD-PBE0": {"overlap_of_the_atoms'_spins": 0.95, "shells_with_the_same_sign_of_a": "7 of 7", "same_strongest_shell": true, "mean_change_in_the_largest_principal_value_percent": 12}, "r²SCAN": {"overlap_of_the_atoms'_spins": 0.96, "shells_with_the_same_sign_of_a": "7 of 7", "same_strongest_shell": true, "mean_change_in_the_largest_principal_value_percent": 6}, "PBEsol": {"overlap_of_the_atoms'_spins": 0.88, "shells_with_the_same_sign_of_a": "7 of 7", "same_strongest_shell": true, "mean_change_in_the_largest_principal_value_percent": 23}}, "host_crystal": {"space_group": "F-43m", "primitive_cell_Å": ["2.7734 -2.7734 0.0000", "-2.7734 0.0000 -2.7734", "2.7734 2.7734 0.0000"], "supercell_matrix": [[3, 6, 3], [3, 0, 3], [3, 0, -3]], "nearest_image_Å": 16.6}, "run_times": ["a rough start in PBEsol or PBEsol+U, an HSE06 relaxation, and the couplings in HSE06 and then in the three other methods, and in PBEsol on a mesh, in VASP (215 atoms): 5,520 s on 32 vCPUs (AMD EPYC)."]}